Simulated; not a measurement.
{"formula": "Pd3PtAl4", "space_group": "R3", "property": "electric field gradients and quadrupole couplings", "method": {"name": "r²SCAN", "program": "our DFT code", "known_error": "These runs use's own PAW data, which differ from the ground state's."}, "notes": ["The gradients are for atoms at rest. Vzz is the tensor's principal value of largest size. A coupling is the size of eQVzz/h, for the isotope's tabulated quadrupole moment Q (Stone, IAEA, INDC(NDS)-0833, 2021). A site's number counts its element's sites in the structure's order.", "Spin–orbit coupling is left out, which can move the gradients at and beside Pt. In our tests it moved some heavy elements' by next to nothing, and Bi's in Bi₂Se₃ by over half.", "We haven't compared a gradient at Pt with measurement, so the known error doesn't cover it."], "caution": "Some of these results are doubtful; see the notes after them.", "values": {"sites": {"Pd": {"Vzz_1e21_V_per_m2": 0.93, "asymmetry": 0.75, "isotope": "105Pd", "quadrupole_coupling_size_MHz": 14.8, "highest_NQR_line_MHz": 4.08}, "Pt": {"Vzz_1e21_V_per_m2": -0.67, "asymmetry": 0.0, "Vzz_axis": "along c (towards a neighbouring Al)"}, "Al1": {"Vzz_1e21_V_per_m2": -2.21, "asymmetry": 0.0, "isotope": "27Al", "quadrupole_coupling_size_MHz": 7.84, "highest_NQR_line_MHz": 2.35}, "Al2": {"Vzz_1e21_V_per_m2": -1.66, "asymmetry": 0.39, "isotope": "27Al", "quadrupole_coupling_size_MHz": 5.88, "highest_NQR_line_MHz": 1.72}}}, "structure": {"cell": {"a": 6.9, "c": 8.388}, "sites": [["Pd", "9b", 0.0318, 0.7679, 0], ["Pt", "3a", 0, 0, 0.5314], ["Al", "3a", 0, 0, 0.2271], ["Al", "9b", 0.1044, 0.3964, 0.4335]], "relaxed_in": "r²SCAN", "starting_structure": "a calculated one from the Open Quantum Materials Database"}, "ground_state": {"method": "r²SCAN", "program": "our DFT code", "energy_above_hull_meV_per_atom": 0, "magnetic_order": "none"}, "notes_on_the_results": {"notes": ["At Pt, a coarser mesh of k-points changes the gradient by 9%.", "By Löwdin's projections in our DFT code, Pt's d orbitals hold 9.05 electrons, and dxy + dx²−y² − (dxz + dyz)/2 − dz² is +0.03, with z along the axis of Vzz. These counts move charge from anions to cations, so they compare only between sites with like neighbours, and to about 0.03 electron. A positive imbalance makes Vzz more positive, but uneven p orbitals, which aren't counted, often outweigh it.", "The gradient at Pd and Pt is what is left of large parts that cancel. In our repeats of gradients over 0.3 × 10²¹ V/m² that passed our other checks, our DFT code's and VASP's sizes differed by over a quarter at 3 of 36 sites of Pd.", "At Pd, Al1 and Al2, a coarser mesh of k-points may change the gradient by up to a quarter, or by 0.04 × 10²¹ V/m² where it is small."]}, "run_times": {"this_property": ["Our DFT code, r²SCAN single point with electric field gradients (8 atoms, 3,456 k-points): 3.1 min on 4 vCPUs (Intel Xeon).", "Our DFT code, r²SCAN single point with electric field gradients on a coarser k-mesh as a check (8 atoms, 2,000 k-points): 58 s on 4 vCPUs (Intel Xeon).", "Our DFT code, r²SCAN single point (8 atoms, 686 k-points): 28 s on 4 vCPUs (AMD EPYC).", "Together these used 18 vCPU-minutes."]}}